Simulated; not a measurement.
{"formula": "Fe2AuBr8", "space_group": "C2/m", "property": "band gap", "method": {"name": "HSE06, without phonons or spin–orbit coupling, but for the values that name the coupling", "program": "dft", "known_error": "In our tests on 44 magnetic insulators of 3d metals, HSE06 missed the measured gap, mostly an edge of absorption, by 0.7 eV on average, and was usually too wide."}, "notes": ["Whether the gap is direct is judged in the zone of the magnetic cell, which is twice as large as the crystal's primitive cell and folds its bands.", "HSE06 can hold up moments and open a false gap in a compound that is really a metal, as many with one d electron or a mixed valence are.", "That is with the moments along c, and is only an estimate, since a magnet's band edges may be other states in the two methods.", "The remaining notes are on the crystal's structure and ground state.", "r²SCAN+U+rVV10 can choose the wrong magnetic order, or give one to a crystal that really has none."], "caution": "The crystal's structure or ground state is in some doubt; see the notes after the results.", "values": {"band_gap_eV": 1.1, "gap_type": "indirect", "least_direct_gap_eV": 1.14, "band_gap_with_spin_orbit_eV": 1.09, "sizes_of_the_largest_moments_within_atomic_spheres_μB": {"Fe": 3.87, "Au": 0.34, "Br": 0.17}}, "structure": {"cell": {"a": 13.202, "b": 7.924, "c": 6.411, "beta": 98.6}, "sites": [["Fe", "4i", 0.177, 0, 0.6319], ["Au", "2a", 0, 0, 0], ["Br", "4i", 0.1678, 0, 0.2517], ["Br", "4i", 0.351, 0, 0.7392], ["Br", "8j", 0.0951, 0.2377, 0.7531]], "relaxed_in": "r²SCAN+U+rVV10 (U = 2.5 eV on Fe)", "starting_structure": "a calculated one from the Open Quantum Materials Database"}, "ground_state": {"method": "r²SCAN+U+rVV10", "program": "dft", "energy_above_hull_meV_per_atom": 102, "band_gap_eV": 0.41, "band_gap_with_spin_orbit_eV": 0.4, "magnetic_order": "antiferromagnetic"}, "notes_on_the_results": {"notes": ["The gap with spin–orbit coupling is HSE06's, less the 0.01 eV that the coupling takes from the gap in r²SCAN+U+rVV10 on this structure.", "The coupling changes the ground state's gap by at most a third, and on average narrows its direct gaps by under a third of the least one, so the bands are taken not to be inverted by it.", "The remaining notes are on the crystal's structure and ground state.", "The crystal's relaxation moved far from the starting structure."]}, "run_times": {"this_property": ["HSE06 single point with band energies (22 atoms, 18 k-points, bands at 6 k-points, spin-polarised): 28 s on 32 vCPUs (AMD EPYC)."]}}